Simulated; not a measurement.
{"formula": "Yb2CuGe4O12", "space_group": "P-1", "property": "electronic permittivity and Born charges", "method": {"name": "HSE06 perturbation theory, with the ions held, on the structure from r²SCAN", "program": "dft", "known_error": "In our tests of HSE06 on 15 magnetic insulators, beside four in which it gave no value or didn't finish, the electronic permittivity was typically 6% from the measured one, and no crystal's mean error was much over 10%, except in two compounds of Eu, whose values were 20 and 51% too high."}, "notes": ["The values leave out spin–orbit coupling.", "The remaining notes are on the crystal's structure and ground state.", "r²SCAN binds trivalent Yb too weakly, by about 0.6 eV for each Yb atom beyond its usual error, and divalent YbCl₂ by 0.4, in our tests against measurement. It also puts Yb's filled 4f levels too high, which narrows the gap of a compound of divalent Yb or closes it. r²SCAN binds monovalent Cu in oxides too weakly against divalent Cu and the metal, by about 0.1 eV for each Cu atom in our test against measurement. So it makes Cu₂O unstable against CuO and Cu, though the real one is stable.", "Beside the open 4f shell of trivalent Ce, Eu or Yb, the gap in r²SCAN usually opens at the 4f levels, and was 4 to 8 times too narrow in our tests on five oxides.", "r²SCAN can choose the wrong magnetic order, or give one to a crystal that really has none."], "caution": "The crystal's structure or ground state is in some doubt; see the notes after the results.", "values": {"electronic_permittivity": null, "refractive_index": null, "principal_refractive_indices": null, "birefringence": null, "reflectance_below_the_gap": null, "electronic_polarisability_Å3_per_formula_unit": null, "electronic_permittivity_tensor": null, "born_charges_e": null}, "structure": {"cell": {"a": 4.934, "b": 7.105, "c": 7.798, "alpha": 66.87, "beta": 87.61, "gamma": 77.63}, "sites": [["Yb", "2i", 0.0458, 0.7695, 0.4528], ["Cu", "1a", 0, 0, 0], ["Ge", "2i", 0.4206, 0.382, 0.7904], ["Ge", "2i", 0.4616, 0.1639, 0.2235], ["O", "2i", 0.2505, 0.0142, 0.7973], ["O", "2i", 0.2234, 0.4241, 0.5955], ["O", "2i", 0.2494, 0.7709, 0.1949], ["O", "2i", 0.2681, 0.3016, 0.008], ["O", "2i", 0.2258, 0.0661, 0.3891], ["O", "2i", 0.4024, 0.6587, 0.7141]], "relaxed_in": "r²SCAN", "starting_structure": "a calculated one from the Materials Project"}, "ground_state": {"method": "r²SCAN", "program": "dft", "energy_above_hull_meV_per_atom": 46, "magnetic_order": "ferrimagnetic", "kind_of_order_is_decided_in_this_method": false}, "notes_on_the_results": {"notes": ["No permittivity is given. In HSE06 the crystal doesn't keep its magnetic order.", "The remaining notes are on the crystal's structure and ground state.", "The magnetic order is undecided, since the lowest states are too close to rank with confidence."]}, "run_times": {"this_property": ["HSE06 single point (19 atoms, 36 k-points, spin-polarised): 30 min on 16 vCPUs (Intel Xeon)."]}}